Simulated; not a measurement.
{"formula": "NiPu2HfS5", "space_group": "Cmc2_1", "property": "orbital make-up of the electronic states", "method": {"name": "r²SCAN, with Löwdin's projections of the states", "program": "our DFT code", "known_error": "In our tests on 61 crystals, our DFT code and VASP agreed within 0.05 eV on a centre and 1 point on a share nine times in ten, but another choice of orbitals often changes a share by 10 to 60% of itself, and typically moves a centre by 0.1 eV, or by 0.3 for an early metal's d and 0.7 for a metal's p."}, "notes": ["Our DFT code projects the states on free atoms' orbitals, made orthogonal by Löwdin's method, and our own script averages over energy, so counts and shares are approximate.", "A shell's centre is the mean energy of the middle 80% of its filled states, over all its element's atoms, and its marks are the means around their 10% and 90% points. Its count includes its share of the bonds, so a formally empty shell has one too.", "Energies are from the Fermi level, and states are counted down to −12 eV, or −17 for Pu 6d, Hf 5d and S 3p. A shell may have gaps between its marks, so its centre is a mean and needn't be a level. Weight in a distant band can pull a mark far out, and the centre too.", "In reality the 5f states of Pu are much changed by spin–orbit coupling and by correlation, which are left out, so their figures are only a rough guide.", "Densities of states are of both spins, and are converged to about 5%, except beside narrow peaks and in dips. Those at the Fermi level are averaged over about 0.1 eV, so beside a steep edge they take in its tail.", "The rest of the states lies in shells that aren't named, such as most elements' outer s, or in no orbital, as between the atoms. Most metals' empty p shells aren't projected on, so their neighbours' counts and shares take in part of that weight.", "The d shell of Pu is wide enough to take in part of the neighbours' states, so its weight in the filled states and at the Fermi level can be too high.", "These states are calculated without spin–orbit coupling, which would split Hf 5d.", "The remaining notes are on the crystal's structure and ground state.", "A partly filled 5f shell has several states in r²SCAN, and a calculation can end in one that is up to 0.1 eV per atom above the lowest, with another gap and another ranking of the magnetic orders. In our tests, r²SCAN's volumes for metals with moments on plutonium ran from 6% too small to 10% too large.", "The ground state's moments on plutonium are the spins alone, without the orbital moments that spin–orbit coupling brings. The real moments on plutonium, and their order, may be quite different, and in many such metals they vanish.", "DFT can miss strong correlation in the 5f bands of plutonium, so the real states at the Fermi level may be quite different.", "r²SCAN can give a metal moments that are too large, or that the real one lacks, and can choose the wrong order."], "caution": "The crystal's structure or ground state is in some doubt; see the notes after the results.", "structure": {"cell": {"a": 3.726, "b": 16.196, "c": 11.588}, "sites": [["Ni", "4a", 0, 0.0638, 0], ["Pu", "4a", 0, 0.3789, 0.2782], ["Pu", "4a", 0, 0.394, 0.9263], ["Hf", "4a", 0, 0.3235, 0.5993], ["S", "4a", 0, 0.0003, 0.8328], ["S", "4a", 0, 0.1612, 0.5992], ["S", "4a", 0, 0.1943, 0.2551], ["S", "4a", 0, 0.1949, 0.9464], ["S", "4a", 0, 0.4762, 0.5985]], "relaxed_in": "r²SCAN", "starting_structure": "a calculated one from the Alexandria database"}, "values": {"filled_shells": {"Ni 3d": {"electrons_per_atom": 8.8, "centre_eV": -1.91, "lower_mark_eV": -4.4, "upper_mark_eV": -0.7}, "Pu 6d": {"electrons_per_atom": 2.1, "centre_eV": null, "lower_mark_eV": null, "upper_mark_eV": -1.4}, "Pu 5f": {"electrons_per_atom": 5.4, "centre_eV": -1.06, "lower_mark_eV": -2.3, "upper_mark_eV": -0.4}, "Hf 5d": {"electrons_per_atom": 2.8, "centre_eV": null, "lower_mark_eV": null, "upper_mark_eV": -1.0}, "S 3p": {"electrons_per_atom": 4.5, "centre_eV": -4.15, "lower_mark_eV": -5.9, "upper_mark_eV": -2.0}}, "states_at_the_fermi_level_per_eV_per_atom": 0.088, "mean_states_per_eV_per_atom_in_ranges_from_the_fermi_level": {"−1.5 to 0 eV": 1.12, "−0.3 to 0 eV": 0.38, "0 to 0.3 eV": 0.18, "0 to 1.5 eV": 0.45}, "shares_at_the_fermi_level_percent": {"Pu 5f": 49, "Ni 3d": 19, "S 3p": 15, "Pu 6d": 8, "Hf 5d": 6, "the rest": 3}, "states_at_the_fermi_level_per_eV_per_atom_of_its_element": {"Ni 3d": 0.15, "Pu 6d": 0.031, "Pu 5f": 0.2, "Hf 5d": 0.051, "S 3p": 0.024}}, "ground_state": {"method": "r²SCAN", "program": "our DFT code", "energy_above_hull_meV_per_atom": 10, "magnetic_order": "ferrimagnetic", "kind_of_order_is_decided_in_this_method": false}, "notes_on_the_results": {"notes": ["Part of Pu 6d lies far down, among the s bands, which pull its lower mark down to −13.7 eV, and can pull its centre too, which comes out at −5.75 eV, so neither is given as a value.", "Part of Hf 5d lies far down, among the s bands, which pull its lower mark down to −11.3 eV, and can pull its centre too, which comes out at −4.34 eV, so neither is given as a value.", "Within 1.5 eV of the Fermi level the density of states, per eV and atom and averaged over about 0.1 eV, is highest (1.67) at −1.40 eV. It stays above half of that from −1.83 to −0.28 eV, which reaches beyond those 1.5 eV. Within 1.5 eV of the Fermi level it is lowest (0.088) at the Fermi level.", "The remaining notes are on the crystal's structure and ground state.", "The magnetic order is undecided, since the lowest states are too close to rank with confidence.", "The ground state's bands, in r²SCAN, touch or overlap only slightly, and that functional can close a real gap.", "Spin–orbit coupling takes the ground state's density of states at the Fermi level from 0.09 to 0.22 per eV per atom."]}, "run_times": {"this_property": ["Our DFT code, r²SCAN single point with density of states (18 atoms, 300 k-points, 1,944-point k-mesh for the density of states, spin-polarised): 17 min on 16 vCPUs (Intel Xeon)."]}}